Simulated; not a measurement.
{"formula": "Cs5KH6", "space_group": "C2/m", "property": "electric field gradients and quadrupole couplings", "method": {"name": "r²SCAN+rVV10", "program": "dft", "known_error": "In our tests on 74 crystals, 83 quadrupole couplings of various elements lay typically 10% from the measured ones, and within 25% four times in five, though small ones can be far off."}, "notes": ["The gradients are for atoms at rest. Vzz is the tensor's principal value of largest size. A coupling is the size of eQVzz/h, for the isotope's tabulated quadrupole moment Q (Stone, IAEA, INDC(NDS)-0833, 2021). A site's number counts its element's sites in the structure's order.", "Our tests had no ²H.", "The remaining notes are on the crystal's structure and ground state.", "The gap in r²SCAN+rVV10 is typically 20 to 30% too narrow, by our tests."], "values": {"sites": {"Cs1": {"Vzz_1e21_V_per_m2": -6.97, "asymmetry": 0.42, "isotope": "133Cs", "quadrupole_coupling_size_MHz": 0.578, "highest_NQR_line_MHz": 0.122}, "Cs2": {"Vzz_1e21_V_per_m2": -3.72, "asymmetry": 0.57, "isotope": "133Cs", "quadrupole_coupling_size_MHz": 0.309, "highest_NQR_line_MHz": 0.064}, "Cs3": {"Vzz_1e21_V_per_m2": 4.04, "asymmetry": 0.05, "isotope": "133Cs", "quadrupole_coupling_size_MHz": 0.335, "highest_NQR_line_MHz": 0.072}, "K": {"Vzz_1e21_V_per_m2": -0.141, "asymmetry": 0.52, "Vzz_axis": "at 52° to the line to its nearest atom, an H", "isotope": "39K", "quadrupole_coupling_size_MHz": 0.206, "highest_NQR_line_MHz": 0.108}, "H1": {"Vzz_1e21_V_per_m2": -0.017, "asymmetry": 0.17, "isotope": "2H", "quadrupole_coupling_size_MHz": 0.0012, "highest_NQR_line_MHz": 0.0009}, "H2": {"Vzz_1e21_V_per_m2": -0.016, "asymmetry": 0.15, "isotope": "2H", "quadrupole_coupling_size_MHz": 0.0011, "highest_NQR_line_MHz": 0.0009}}}, "structure": {"cell": {"a": 7.583, "b": 13.111, "c": 7.56, "beta": 109.52}, "sites": [["Cs", "2a", 0, 0, 0], ["Cs", "4g", 0, 0.331, 0], ["Cs", "4h", 0, 0.1665, 0.5], ["K", "2d", 0, 0.5, 0.5], ["H", "4i", 0.2675, 0, 0.7411], ["H", "8j", 0.2362, 0.3434, 0.739]], "relaxed_in": "r²SCAN+rVV10", "starting_structure": "a calculated one from the Alexandria database"}, "ground_state": {"method": "r²SCAN+rVV10", "program": "dft", "energy_above_hull_meV_per_atom": 15, "magnetic_order": "none"}, "run_times": {"this_property": ["r²SCAN+rVV10 single point with electric field gradients (12 atoms, 5×5×5 k-mesh): 13 s on 16 vCPUs (Intel Xeon)."]}}